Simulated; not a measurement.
{"formula": "Ca3Au", "space_group": "Cmcm", "property": "plasma frequency and Fermi velocity", "method": {"name": "r²SCAN", "program": "The DFT code and BoltzTraP2 26.3.1", "known_error": "In our tests on 28 metals, its plasma frequencies missed the measured ones by 13% in the median and were mostly too high, most of all in the magnets Fe and FeSn, at 1.7 and 2.6 times the measured."}, "notes": ["BoltzTraP2 interpolated the bands from 964 irreducible k-points. The sums over the Fermi surface are at 300 K, without spin–orbit coupling. The plasma frequency is Drude's, unscreened. All electrons are taken to have one mean free path λ, which isn't calculated. Correlations that make electrons heavier are left out."], "values": {"plasma_frequency_eV": 3.68, "rms_fermi_velocity_1e5_m_per_s": 4.58, "resistivity_times_mean_free_path_1e-16_ohm_m2": 17.9, "lowest_plasma_frequency_eV": 3.21, "highest_plasma_frequency_eV": 4.08, "resistivity_times_mean_free_path_along_best_axis_1e-16_ohm_m2": 14.9, "resistivity_times_mean_free_path_along_worst_axis_1e-16_ohm_m2": 22.7}, "structure": {"cell": {"a": 4.127, "b": 13.222, "c": 9.678}, "sites": [["Ca", "4c", 0, 0.0753, 0.25], ["Ca", "8f", 0, 0.3531, 0.0651], ["Au", "4c", 0, 0.7439, 0.25]], "relaxed_in": "r²SCAN", "starting_structure": "a calculated one from the Alexandria database"}, "ground_state": {"method": "r²SCAN", "program": "dft", "energy_above_hull_meV_per_atom": 10, "magnetic_order": "none"}, "notes_on_the_results": {"notes": ["The plasma frequency is 4.08 eV along c, 3.69 along b and 3.21 along a, with a root mean square of 3.68. On their own k-mesh, these sums have 0.82 states per eV and atom at the Fermi level.", "The resistivity times λ is 14.9 × 10⁻¹⁶ Ω m² along c, 17.8 along b and 22.7 along a, with a harmonic mean of 17.9.", "The remaining notes are on the crystal's structure and ground state.", "Another structure of this formula, a measured one (COD 1510066) in space group Pnma, lies 8 meV per atom below the crystal."]}, "run_times": {"this_property": ["r²SCAN single point with band energies (8 atoms, 160 k-points, bands at 66 k-points): 22 s on 4 vCPUs (AMD EPYC).", "r²SCAN single point with band energies, 6 runs (8 atoms, 160 k-points): from 9 s (bands at 168 k-points) to 15 s (bands at 344 k-points) on 16 vCPUs (AMD EPYC), summing to 79 s.", "BoltzTraP2, band interpolation and Boltzmann transport, 4 runs (8 atoms, 8 bands): from 5 s (66 irreducible k-points) to 6 s (964 irreducible k-points) on 4 vCPUs (AMD EPYC), summing to 22 s.", "Together these used 24 vCPU-minutes."]}}